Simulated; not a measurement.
{"material": "amorphous SiO₂/largely crystalline HfO₂ with an oxide layer of 50% Mg and 50% W, at 3.6×10¹⁴ cations/cm²", "family": "thinner and thicker dipole layers between amorphous silica and largely crystalline hafnia", "design": {"dopant": "Mg", "codopant": "W", "share": 50, "cations": 4}, "added_cations_1e14_per_cm2": {"Mg": 1.81, "W": 1.81}, "method": "Learned potentials made this structure. NEP89 quenched the two films, and PET-MAD relaxed them, and then, with every mass set to 25 u, melted the middle of the stack at 5000 K, held it at 3200 K for 4.5 ps, cooled it to 1400 K in 9 ps and then to 100 K, and relaxed it. r²SCAN at 500 eV (PAW, Γ point, dipole correction) then relaxed it for up to 12 steps, towards 0.12 eV/Å. Atoms tagged 0 stayed where the potentials put them, and those tagged 2 moved as one body. The undoped stacks' and crystalline oxides' values were calculated beforehand in the DFT code, with the same PAW files. A threshold shift is the vacuum step of a blank, which is the same stack with a layer of HfO₂, less this stack's. The blank's layer has as many cations as this one. What HSE06 adds to the blank is taken from a blank with eight. No cell was tested for whether bonds still join the silica to the hafnia.", "check_against_measurements": "At this dose the method failed its check. With La, Al and Y, mean shifts from the blank were 0.165 V off, where predicting no shift gives 0.166, though the three came out in the measured order. From the stack with no layer, which wasn't the check's zero, they were 0.05 V off. The measured values were interpolated or scaled from other doses, and the other elements and quantities are unchecked at this one. Measured with Mg alone, in other stacks: −0.2 V (Ritzenthaler et al., ICICDT 2015) and −0.5 V (Sato et al., VLSI Symposium 2008), both at unknown doses. No measured shift was compared for W.", "limits": "There is no silicon channel, gate metal or fixed charge, and the layer was put at the interface by hand. The potentials have no explicit long-range electrostatics. PET-MAD's energies favour large dipoles more than r²SCAN's do, so it probably exaggerates differences between layers. The slab's free faces can set its gap. The melt's height is fixed by an assumed volume for each oxide, which the added thickness mostly repeats.", "note": "This is one small glass. Its step scatters from glass to glass by 0.6 to 1.2 V, depending on the layer, so only the mean of many is a prediction. A state's shares are as the DFT code divides it among the atoms, and another division would give other shares.", "zero_of_the_shifts": "The blank only adds HfO₂ to HfO₂, which should shift nothing, yet its vacuum step lies 0.21 ± 0.05 V from that of the stack with no layer, for an unknown cause. So the zero of these shifts is unsure by about that much, and those from the blank were mostly more negative than the measured ones.", "threshold_shift_of_all_cells_V": {"mean": -0.209, "standard_error": 0.069, "cells": 128, "mean_from_the_stack_with_no_layer": 0.004}, "r2SCAN": {"vacuum_step_hafnia_less_silica_eV": -1.506, "slab_gap_eV": 3.041, "highest_filled_state_shares": {"O": 0.94, "Si": 0.0, "Hf": 0.05, "Mg": 0.0, "W": 0.0}, "lowest_empty_state_shares": {"O": 0.4, "Si": 0.0, "Hf": 0.07, "Mg": 0.0, "W": 0.53}, "threshold_shift_V": -0.347, "largest_force_left_eV_per_angstrom": 0.079, "dopants": {"Mg": {"effective_coordination_number": 3.63, "oxygen_bond_angstrom": 2.006, "share_of_its_oxygens_on_Si": 0.38, "share_of_its_oxygens_on_Hf": 0.5}, "W": {"effective_coordination_number": 4.31, "oxygen_bond_angstrom": 1.832, "share_of_its_oxygens_on_Si": 0.11, "share_of_its_oxygens_on_Hf": 0.67}}, "Si_O_Si_bridges": 44, "oxygens_on_one_Si": 8, "O_O_bonds": 0}, "structure_from_the_learned_potentials": {"cell_angstrom": [10.5, 10.5, 28.0], "elements": "O O O O Si O Si O O O O O Si O O Si Si Si O Si Si O O O Si O Si O O Si O O O Si O O O O O Si Si O O Si O O O O O Si Si O O O O O O Si Si O Si O O O Si Si O O Si O O Si O O Hf Hf O O O O O O O O O Hf Hf O Hf O Hf Hf Hf Hf O O Hf O Hf O O O O O O O O Hf Hf O Hf Hf Hf O O O Hf O O O O O O Hf O Hf O O O O O O Hf Hf O O O Hf O O O O Hf Hf O O O O Mg O W O Mg O W O", "tags": "101100001101111010111001000011101101111100010001011101000000111001010010112112121122211212111222212212111212222211222221211211111212212111122212111111111111", "positions_angstrom": [[2.871, 7.775, 10.329], [8.443, 6.073, 7.856], [6.036, 3.963, 11.728], [5.232, 9.999, 12.01], [9.724, 2.888, 8.338], [2.887, 0.908, 8.042], [4.263, 3.494, 7.01], [10.034, 6.24, 5.846], [0.914, 9.445, 9.982], [3.825, 10.468, 14.203], [4.219, 4.968, 6.343], [9.882, 6.574, 10.389], [3.458, 1.835, 9.303], [4.651, 5.949, 10.673], [10.038, 6.434, 13.326], [7.697, 0.242, 5.867], [3.904, 9.629, 12.841], [8.454, 5.959, 6.223], [7.145, 1.223, 11.185], [2.251, 3.83, 11.222], [4.835, 4.992, 11.984], [3.634, 6.554, 8.205], [2.22, 6.694, 6.04], [9.776, 0.872, 11.861], [1.938, 1.7, 6.956], [7.77, 4.581, 5.633], [6.352, 8.117, 6.127], [4.83, 7.526, 5.982], [7.774, 5.151, 10.234], [5.908, 0.297, 10.761], [8.605, 3.225, 11.822], [3.028, 2.708, 6.254], [8.916, 8.843, 9.074], [9.035, 5.603, 9.33], [8.655, 2.882, 7.15], [9.138, 1.964, 9.535], [2.391, 5.91, 14.353], [3.583, 4.01, 12.098], [2.333, 2.359, 10.421], [8.701, 1.744, 11.111], [7.491, 9.409, 8.51], [9.236, 10.458, 5.424], [0.541, 7.594, 7.941], [1.868, 8.772, 11.076], [6.641, 9.567, 5.395], [3.904, 3.24, 8.602], [10.012, 4.357, 8.972], [6.515, 9.725, 9.738], [6.643, 8.289, 7.71], [3.33, 6.314, 9.796], [7.575, 4.44, 11.692], [2.573, 10.006, 11.9], [7.672, 0.173, 7.501], [0.885, 7.983, 12.047], [0.144, 10.117, 7.708], [0.609, 8.67, 5.54], [5.844, 3.1, 6.839], [0.024, 8.908, 8.789], [0.727, 7.261, 6.341], [7.322, 1.73, 5.315], [9.954, 7.259, 11.891], [1.202, 3.525, 12.427], [2.222, 5.131, 10.197], [1.306, 0.767, 5.783], [0.179, 10.134, 6.078], [3.779, 6.778, 14.156], [0.671, 2.4, 7.756], [7.624, 5.446, 12.942], [3.73, 6.478, 6.607], [7.495, 7.1, 5.581], [4.682, 1.108, 10.041], [7.357, 3.101, 6.221], [4.874, 5.83, 13.388], [7.601, 3.412, 16.58], [7.432, 7.085, 22.257], [3.732, 3.233, 18.107], [3.132, 0.62, 16.611], [8.58, 1.836, 22.685], [4.949, 2.668, 16.646], [8.906, 3.587, 20.872], [10.071, 2.058, 18.992], [10.481, 5.364, 19.032], [3.33, 5.332, 22.682], [0.932, 3.583, 20.679], [0.893, 8.835, 22.637], [2.837, 0.001, 18.697], [1.165, 0.12, 15.7], [8.581, 8.834, 22.685], [9.625, 0.258, 18.21], [6.18, 3.588, 20.672], [1.697, 3.661, 14.664], [6.076, 0.014, 18.506], [1.668, 6.766, 18.783], [7.432, 3.586, 22.258], [3.336, 8.839, 22.681], [6.139, 8.837, 22.626], [4.772, 8.838, 21.152], [2.315, 2.101, 19.009], [10.023, 8.836, 21.163], [3.335, 1.836, 22.681], [9.639, 0.496, 16.185], [3.651, 3.586, 20.864], [6.632, 8.386, 14.471], [0.558, 7.063, 17.165], [4.681, 9.188, 19.003], [3.656, 7.086, 20.872], [5.504, 10.239, 16.566], [4.771, 1.838, 21.151], [7.435, 0.084, 22.258], [0.891, 1.837, 22.64], [10.023, 1.837, 21.164], [2.185, 3.584, 22.262], [5.82, 8.286, 16.177], [7.743, 0.907, 17.928], [8.904, 7.089, 20.867], [6.135, 5.336, 22.629], [2.185, 7.086, 22.262], [6.182, 7.084, 20.67], [0.934, 7.088, 20.678], [9.675, 8.82, 18.936], [3.655, 0.088, 20.865], [2.615, 4.969, 18.715], [4.16, 7.327, 15.627], [2.19, 0.085, 22.263], [7.988, 5.641, 18.309], [0.573, 6.799, 15.097], [1.052, 0.031, 17.718], [7.268, 8.432, 17.633], [4.762, 1.507, 18.966], [0.887, 5.34, 22.63], [9.028, 7.22, 15.676], [8.577, 5.338, 22.681], [4.769, 5.335, 21.154], [8.977, 7.34, 17.727], [6.139, 1.838, 22.625], [2.28, 8.603, 18.861], [1.097, 1.697, 14.417], [0.871, 3.563, 18.552], [3.625, 2.623, 14.473], [8.908, 0.086, 20.872], [0.934, 0.085, 20.682], [6.183, 0.085, 20.672], [8.015, 7.104, 13.856], [10.019, 5.339, 21.157], [6.48, 6.035, 16.091], [5.31, 4.649, 18.375], [3.667, 8.058, 13.142], [8.607, 8.091, 12.234], [0.937, 1.506, 12.416], [2.083, 3.377, 16.77], [6.778, 4.79, 17.313], [1.092, 8.803, 15.009], [7.856, 1.486, 15.986], [0.29, 4.767, 15.37], [4.569, 1.379, 15.34], [6.249, 1.421, 14.76]]}, "structure_after_r2SCAN": {"cell_angstrom": [10.5, 10.5, 28.0], "elements": "O O O O Si O Si O O O O O Si O O Si Si Si O Si Si O O O Si O Si O O Si O O O Si O O O O O Si Si O O Si O O O O O Si Si O O O O O O Si Si O Si O O O Si Si O O Si O O Si O O Hf Hf O O O O O O O O O Hf Hf O Hf O Hf Hf Hf Hf O O Hf O Hf O O O O O O O O Hf Hf O Hf Hf Hf O O O Hf O O O O O O Hf O Hf O O O O O O Hf Hf O O O Hf O O O O Hf Hf O O O O Mg O W O Mg O W O", "tags": "101100001101111010111001000011101101111100010001011101000000111001010010112112121122211212111222212212111212222211222221211211111212212111122212111111111111", "positions_angstrom": [[2.916, 7.743, 10.338], [8.443, 6.073, 7.856], [6.018, 3.833, 11.624], [5.291, 10.043, 12.003], [9.724, 2.888, 8.338], [2.887, 0.908, 8.042], [4.263, 3.494, 7.01], [10.034, 6.24, 5.846], [0.954, 9.429, 9.961], [3.851, 10.406, 14.162], [4.219, 4.968, 6.343], [9.856, 6.585, 10.31], [3.485, 1.821, 9.281], [4.685, 5.878, 10.617], [10.093, 6.224, 13.152], [7.697, 0.242, 5.867], [3.98, 9.574, 12.788], [8.454, 5.959, 6.223], [7.193, 1.196, 11.131], [2.229, 3.857, 11.11], [4.873, 4.914, 11.919], [3.634, 6.554, 8.205], [2.22, 6.694, 6.04], [9.834, 0.819, 11.807], [1.938, 1.7, 6.956], [7.77, 4.581, 5.633], [6.352, 8.117, 6.127], [4.83, 7.526, 5.982], [7.755, 5.078, 10.181], [5.939, 0.301, 10.732], [8.642, 3.16, 11.766], [3.028, 2.708, 6.254], [8.917, 8.86, 9.081], [9.012, 5.584, 9.31], [8.655, 2.882, 7.15], [9.174, 1.916, 9.499], [2.588, 5.855, 14.121], [3.514, 4.054, 12.078], [2.358, 2.331, 10.4], [8.749, 1.688, 11.068], [7.491, 9.409, 8.51], [9.236, 10.458, 5.424], [0.541, 7.594, 7.941], [1.88, 8.721, 11.055], [6.641, 9.567, 5.395], [3.904, 3.24, 8.602], [10.012, 4.357, 8.972], [6.493, 9.7, 9.721], [6.643, 8.289, 7.71], [3.366, 6.301, 9.773], [7.567, 4.328, 11.62], [2.631, 9.924, 11.872], [7.672, 0.173, 7.501], [0.878, 7.922, 11.991], [0.144, 10.117, 7.708], [0.609, 8.67, 5.54], [5.844, 3.1, 6.839], [0.024, 8.908, 8.789], [0.727, 7.261, 6.341], [7.322, 1.73, 5.315], [9.942, 7.186, 11.836], [1.128, 3.568, 12.236], [2.235, 5.129, 10.088], [1.306, 0.767, 5.783], [0.179, 10.134, 6.078], [3.979, 6.72, 14.076], [0.671, 2.4, 7.756], [7.631, 5.308, 12.865], [3.73, 6.478, 6.607], [7.495, 7.1, 5.581], [4.714, 1.117, 10.019], [7.357, 3.101, 6.221], [5.034, 5.74, 13.307], [8.078, 3.246, 16.125], [7.893, 6.925, 21.764], [4.126, 3.108, 17.723], [3.672, 0.829, 16.407], [9.041, 1.675, 22.192], [5.523, 2.782, 16.265], [9.367, 3.426, 20.379], [10.523, 1.88, 18.492], [10.816, 5.24, 18.548], [3.791, 5.171, 22.19], [1.393, 3.422, 20.186], [1.354, 8.674, 22.145], [3.288, -0.079, 18.29], [1.718, -0.007, 15.215], [9.042, 8.673, 22.192], [10.144, 0.088, 17.673], [6.642, 3.427, 20.18], [2.03, 3.625, 14.326], [6.595, -0.055, 18.084], [2.129, 6.672, 18.3], [7.894, 3.425, 21.766], [3.797, 8.678, 22.189], [6.601, 8.676, 22.134], [5.233, 8.677, 20.659], [2.714, 1.962, 18.616], [10.485, 8.675, 20.67], [3.796, 1.675, 22.188], [10.181, 0.392, 15.679], [4.112, 3.425, 20.371], [6.691, 8.207, 14.438], [0.892, 6.981, 16.813], [5.21, 9.012, 18.444], [4.117, 6.926, 20.379], [5.874, 10.165, 16.207], [5.232, 1.677, 20.659], [7.896, -0.076, 21.766], [1.352, 1.676, 22.147], [10.484, 1.676, 20.671], [2.646, 3.424, 21.769], [5.976, 8.155, 16.202], [8.25, 0.698, 17.376], [9.366, 6.928, 20.374], [6.596, 5.176, 22.136], [2.646, 6.925, 21.77], [6.643, 6.924, 20.178], [1.395, 6.928, 20.185], [10.128, 8.69, 18.512], [4.116, -0.072, 20.372], [2.968, 4.824, 18.302], [4.312, 7.152, 15.596], [2.651, -0.076, 21.771], [8.223, 5.37, 17.886], [0.763, 6.681, 14.795], [1.58, -0.168, 17.21], [7.64, 8.241, 17.389], [5.237, 1.407, 18.533], [1.349, 5.179, 22.138], [9.27, 7.04, 15.507], [9.039, 5.178, 22.189], [5.23, 5.174, 20.661], [9.323, 7.081, 17.527], [6.6, 1.678, 22.133], [2.801, 8.476, 18.441], [1.532, 1.652, 14.042], [1.252, 3.455, 18.058], [4.091, 2.574, 14.131], [9.369, -0.075, 20.38], [1.395, -0.076, 20.19], [6.644, -0.076, 20.179], [8.047, 6.915, 13.855], [10.48, 5.178, 20.665], [6.763, 5.776, 15.672], [5.616, 4.56, 18.067], [3.884, 8.0, 13.075], [8.622, 7.999, 12.262], [1.04, 1.519, 12.137], [2.516, 3.282, 16.366], [7.048, 4.493, 16.86], [1.43, 8.651, 14.659], [8.39, 1.365, 15.458], [0.608, 4.611, 15.165], [5.005, 1.384, 15.054], [6.647, 1.31, 14.38]]}, "run_times": ["melt and quench of 2 cells with the learned potential PET-MAD, 64 runs (156 atoms): 2,168 to 6,032 s each on 4 vCPUs (AMD EPYC, Intel Xeon).", "r²SCAN relaxation, 128 runs (156 atoms): 76 to 901 s each on 16 vCPUs (AMD EPYC, Intel Xeon).", "HSE06 single point, 4 runs (156 atoms): 387 to 695 s each on 16 vCPUs (AMD EPYC)."]}